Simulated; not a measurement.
{"formula": "Cu2AuAsSe4", "space_group": "I-42m", "property": "lattice thermal conductivity", "of": {"temperature_K": 600}, "method": {"name": "the phonons' Boltzmann equation with three-phonon, four-phonon and isotope scattering but none by electrons, and wave-like tunnelling between branches, on forces from r²SCAN", "program": "The DFT code, phono3py 4.13 and FourPhonon 1.3, with our own scripts for the force constants", "known_error": "In our tests near 300 K, some in PBEsol, crystals that were too anharmonic for this method or had imaginary modes came out at 0.3 to 4 times the measured value."}, "notes": ["Cu and Au are ordered here on sites with like surroundings, over which a real sample may mix them at random. The conductivity is the ordered model's. Scattering by disorder is left out, so the disordered alloy's may be several times lower, above all where it mixes unlike masses.", "In r²SCAN the crystal has no gap, or one of under 0.1 eV. Heat that electrons carry, which is most of a good metal's, is left out, and so is their scattering of phonons. In our test, InAs, InSb and black phosphorus, whose calculated gaps are under 0.1 eV, came within 13% of their measured conductivities. Cu, TiC and θ-TaN came within 15% of the lattice's part in published calculations that have that scattering, but W was 4 times as high. Al was about 2 to 3.5 times as high as published even without it. TiN, HfN, TaC and NbC, which were checked for their high values, were 4 to 9 times as high as published lattice parts.", "The supercells' electrons are smeared by 0.2 eV, which weakens any anomaly that comes from the Fermi surface.", "Wavevectors q are in the reciprocal axes of the conventional cell.", "The values leave out spin–orbit coupling.", "The remaining notes are on the crystal's structure and ground state.", "r²SCAN puts Cu's and Ag's filled d levels too high, so such a compound's gap is typically 0.6 to 1.1 eV too narrow, and can close."], "caution": "Some of these results are doubtful; see the notes after them.", "values": {"conductivity_W_per_m_K": null}, "structure": {"cell": {"a": 5.747, "c": 10.959}, "sites": [["Cu", "4d", 0, 0.5, 0.25], ["Au", "2a", 0, 0, 0], ["As", "2b", 0, 0, 0.5], ["Se", "8i", 0.2389, 0.2389, 0.3653]], "relaxed_in": "r²SCAN", "starting_structure": "a calculated one from the Alexandria database"}, "ground_state": {"method": "r²SCAN", "program": "dft", "energy_above_hull_meV_per_atom": 67, "magnetic_order": "none"}, "notes_on_the_results": {"notes": ["The conductivity isn't settled, since in displacements as large as thermal motion's at 600 K the cubic forces are 38.9% of the harmonic ones, and we trust force constants of the lattice at rest only up to 30%. The fitted force constants give no imaginary phonon.", "Its phonons' widths are on average 48.3% of their frequencies, counting none as over 100%, where we trust this perturbation theory only up to 8%. Without four-phonon scattering, whose calculated rates are unsure once they are so high, the mean width would be 28.2%. The solution itself came to 0.32 W/(m K), as a mean over directions. That and the figures below may be far off, and count as no values. In our tests, crystals that were too anharmonic mostly came out at 0.4 to 0.9 times their measured conductivities, but CuI at 4 times. The force constants were fitted to the forces in 140 randomly displaced supercells, without the long-range forces of Born charges, which need a gap.", "By direction, the solution came to 0.33 W/(m K) in the plane of a and b, and 0.28 along c.", "The heat capacity is 1.81 MJ/(m³ K). In displacements as large as classical thermal motion's, the cubic forces are 39% of the harmonic ones. The strongest bonds set that figure, which says little of a loosely held atom. Over all the modes, most of which carry little heat, the phonons' widths are on average 48.3% of their frequencies, and would be 28.2% without four-phonon scattering. Four-phonon collisions make 44% of the scattering of those that carry the heat.", "Half of the heat is carried by phonons below 70 cm⁻¹, and nine tenths below 162, in a spectrum that reaches 232 and whose widest gap runs from 199 to 215. Half is carried by free paths of over 0.33 nm, in modes that hold 3.9% of the heat capacity. Half is carried by phonons that are faster than 1.3 km/s, and half by those that live longer than 0.27 ps. These medians follow whichever modes still carry the heat, so more scattering can raise them.", "By frequency, in steps of 25 cm⁻¹ from zero, the shares of the heat are 6, 18, 33, 25, 6, 1, 3, 2 and 4%, with 2% above 225. By branch, counted from the lowest at each wavevector, the first 6 carry 1, 1, 2, 13, 14 and 7%, and the other 18 together 63%.", "These are the 8 modes with the largest shares of the heat on this mesh of 1,210 wavevectors, each with its number of equivalent wavevectors, its frequency, speed and lifetime, and their joint share: branch 9 at q = (2/11, 1/11, 3/5), ×16, 86 cm⁻¹, 2.5 km/s, 0.45 ps, 2.0%; branch 5 at q = (1/11, 0, 0), ×4, 21 cm⁻¹, 3.5 km/s, 0.48 ps, 1.6%; branch 7 at q = (2/11, 2/11, 1/5), ×8, 68 cm⁻¹, 3.2 km/s, 0.43 ps, 1.6%; branch 6 at q = (2/11, 1/11, 1/5), ×16, 58 cm⁻¹, 3.0 km/s, 0.20 ps, 1.4%; branch 5 at q = (0, 0, 1/5), ×2, 20 cm⁻¹, 3.0 km/s, 0.95 ps, 1.4%; branch 7 at q = (3/11, 1/11, 1/5), ×16, 71 cm⁻¹, 2.9 km/s, 0.24 ps, 1.4%; branch 9 at q = (1/11, 1/11, 3/5), ×8, 79 cm⁻¹, 2.4 km/s, 0.67 ps, 1.3%; branch 7 at q = (2/11, 1/11, 2/5), ×16, 69 cm⁻¹, 2.4 km/s, 0.30 ps, 1.2%. The modes nearest Γ also stand for the longer waves that the mesh misses, so their shares, and those of the lowest frequencies, depend on the mesh. The four-phonon rates are sampled at random, so the lifetime and share of a mode that is scattered mostly that way can be far off.", "It would be 20% higher without four-phonon scattering, the same with one isotope of each element, and the same by relaxation times, which treat every collision as resisting the flow. Tunnelling between modes gives 85% of it, or 0.27 W/(m K), which is left out of the shares of the heat above. In grains of 100 nm, whose walls scatter every phonon, it is 0.32 W/(m K), or 100% as much. That includes 0.27 W/(m K) of tunnelling, which was calculated again with the walls' scattering added to the modes' widths. Of the heat in those grains, tunnelling aside, half is carried below 70 cm⁻¹ and nine tenths below 163, and the lowest three branches carry 3%. With tunnelling, the conductivity within such a grain is 0.33 W/(m K) along a, 0.33 along b and 0.28 along c. Tunnelling isn't calculated again for the mean values without four-phonon scattering and with one isotope of each element, but is held at 0.27 W/(m K).", "By the fitted force constants, the lowest optical mode at Γ is 13 cm⁻¹, moving the atoms mostly perpendicular to c, with 52% of its kinetic energy on Au, 27% on Se and 21% on Cu; and the lowest mode of the waves that double the cell, at the zone-boundary point q = (0, 0, 1), is 15 cm⁻¹, moving the atoms mostly perpendicular to c, with 81% of its kinetic energy on Au and 15% on Se. Under 40 cm⁻¹ the fit can be off by tens of cm⁻¹, and can hide a weak instability. A mode can be low because its atoms are heavy, so these shares needn't show which atom is held most loosely.", "At 600 K its phonons are strongly damped. Heat then also shifts their frequencies, which is left out, and can change the value by a third or more.", "Its harmonic spectrum, by frozen waves, leaves it unsettled whether any mode is imaginary. The lowest came out at 3i cm⁻¹ at q = (0, 0, 1/4)."]}, "run_times": {"this_property": ["Drawing of randomly displaced supercells: 2 s on 4 vCPUs (AMD EPYC).", "r²SCAN single point, 144 runs: from 11 s (24 atoms, 32 k-points) to 1.8 min (40 atoms, 25 k-points) on 16 vCPUs, summing to 80 min.", "phono3py and FourPhonon, phonon Boltzmann transport with three-phonon scattering and randomly sampled four-phonon processes, after a fit of force constants to given forces (8 atoms, 1,210 three-phonon q-points): 3.2 min on 16 vCPUs (AMD EPYC).", "Together these used 22 vCPU-hours."]}}